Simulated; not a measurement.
{"formula": "BiVO4", "space_group": "I4_1/a", "property": "refractive index and optical absorption", "method": {"name": "r²SCAN by independent particles, moved to HSE06's gap, without excitons, local fields, phonons or spin–orbit coupling", "program": "dft", "known_error": "In our tests on 54 crystals with direct gaps over 1.2 eV, it missed the refractive index measured below the gap by 3% on average, while Abbe numbers were about a quarter too high, and absorption near the edge was often only half the measured."}, "notes": ["If p, d or f levels of Bi form a band edge, spin–orbit coupling mixes them, which can shrink the spread between polarisations.", "The onsets share the error of HSE06's gap. In our tests on 25 oxides of early transition metals to which it gave 2 to 4 eV, HSE06 missed the measured gap, mostly an edge of absorption, by 0.4 eV on average, and was usually too wide.", "Coordinates of k are in the reciprocal axes of the conventional cell.", "The remaining notes are on the crystal's structure and ground state.", "With spin–orbit coupling a gap in r²SCAN is usually too narrow, so it needn't be nearer the real one than the gap without."], "caution": "Some of these results are doubtful; see the notes after them.", "values": {"refractive_index_at_long_wavelengths": 2.47, "electronic_permittivity": 6.11, "refractive_index_at_589_nm": 2.61, "refractive_index_at_589_nm_by_polarisation": {"across c": 2.68, "along c": 2.47}, "birefringence_at_long_wavelengths": 0.155, "birefringence_at_589_nm": 0.21, "abbe_number": 13, "onset_of_direct_absorption_at_1_per_μm_eV": 3.37, "onset_above_band_gap_eV": 0.08, "onset_of_direct_absorption_at_10_per_μm_eV": 3.41, "direct_absorption_at_589_nm_per_μm": 0, "efficiency_of_an_ideal_solar_cell_0.5_μm_thick_by_direct_absorption_percent": 1.8}, "measured": ["Measured on BiVO4 (phase not stated): refractive index 2.45 (single crystal, at 670 nm, mean refractive index).", "Measured on BiVO4 (phase not stated): refractive index 2.45 (at 670 nm, mean index)."], "structure": {"origin_choice": 2, "cell": {"a": 5.121, "c": 11.621}, "sites": [["Bi", "4a", 0, 0.25, 0.125], ["V", "4b", 0, 0.25, 0.625], ["O", "16f", 0.1391, 0.0011, 0.7037]], "relaxed_in": "r²SCAN", "starting_structure": "a measured one from the Crystallography Open Database"}, "ground_state": {"method": "r²SCAN", "program": "dft", "energy_above_hull_meV_per_atom": 0, "magnetic_order": "none"}, "notes_on_the_results": {"notes": ["Every transition is moved up by 0.88 eV, which makes the least direct gap 3.37 eV, as in HSE06. The band gap in HSE06 is 3.29 eV, and without phonons nothing is absorbed between the two.", "The transition across r²SCAN's least direct gap, at a point near k = (0.46, 0.11, 0), is allowed: its Kane energy 2|p|²/m is 1.6 eV, as a mean over polarisations (2.4 across c and 0.00 along c).", "Some polarisation reaches 1 per μm at 3.37 eV, and at 3.83 eV all of them do, a spread of 0.47 eV. By axis, it is first reached at 3.37 eV across c and 3.83 eV along c.", "Up to 10 eV, the mean ε₂, smoothed, has peaks of 4.5 at 3.6 eV, 6.7 at 5.3 eV and 9.3 at 7.4 eV.", "Spin–orbit coupling, which is left out, narrows the least direct gap by 0.19 eV, and may move the onsets by as much.", "The remaining notes are on the crystal's structure and ground state.", "The crystal's relaxation began in space group C2/c with 12 atoms in the primitive cell, and ended within 0.03 Å of the higher symmetry of space group I4_1/a.", "Without spin–orbit coupling, a wide gap in r²SCAN of an oxide of Bi is typically within about 10% of the measured edge of absorption."]}, "run_times": {"this_property": ["HSE06 single point with band energies (12 atoms, 75 k-points, bands at 7 k-points): 76 s on 16 vCPUs (AMD EPYC).", "r²SCAN single point with independent-particle optics, 2 runs (12 atoms, 120 k-points): 22 s (1 k-point for the optics, 28 empty bands) and 7.2 min (45 empty bands) on 4 vCPUs.", "Together these used 51 vCPU-minutes."]}}